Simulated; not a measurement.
{"formula": "Ti2RhIr5", "space_group": "Amm2", "property": "Bader charges", "method": {"name": "r²SCAN, with Bader's analysis of the density", "program": "our DFT code", "known_error": "In our tests on over 100 crystals, our DFT code's and VASP's mean charges of an element differed by 0.01 e in the median, and by about 0.3 e at most, in perchlorates, where our DFT code's match a calculation with all the electrons."}, "notes": ["A Bader charge is not an oxidation state: in a salt it's usually smaller, and in an alloy it also counts how the atoms share the space.", "Our own script averages the atoms' charges, and gives any maximum of the density on a bond between two like atoms of a non-metal or metalloid to those atoms.", "Electrons between the atoms, as in an electride, count as an atom's unless the density has a maximum there.", "The values leave out spin–orbit coupling."], "caution": "The crystal's structure or ground state is in some doubt; see the notes after the results.", "values": {"mean_charges_e": {"Ti": 1.62, "Rh": -0.32, "Ir": -0.58}, "mean_basin_volumes_Å3": {"Ti": 8.4, "Rh": 14.7, "Ir": 16.5}}, "structure": {"cell": {"a": 4.387, "b": 5.49, "c": 9.481}, "sites": [["Ti", "2a", 0, 0, 0], ["Ti", "2b", 0.5, 0, 0.3314], ["Rh", "2a", 0, 0, 0.4991], ["Ir", "2b", 0.5, 0, 0.8321], ["Ir", "4d", 0, 0.249, 0.7476], ["Ir", "4e", 0.5, 0.2479, 0.5825]], "relaxed_in": "r²SCAN", "starting_structure": "a calculated one from the Open Quantum Materials Database"}, "ground_state": {"method": "r²SCAN", "program": "our DFT code", "energy_above_hull_meV_per_atom": 48, "magnetic_order": "none"}, "notes_on_the_results": {"notes": ["The remaining notes are on the crystal's structure and ground state.", "Another structure of this formula, one from Alexandria in space group Pbam, lies 48 meV per atom below the crystal."]}, "run_times": {"this_property": ["Our DFT code, r²SCAN single point with Bader charges (8 atoms, 768 k-points): 81 s on 4 vCPUs (Intel Xeon)."]}}